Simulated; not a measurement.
{"formula": "LuAl3C3", "space_group": "P6_3/mmc", "property": "Seebeck coefficient against doping and temperature", "of": {"carriers": "holes"}, "method": {"name": "Boltzmann equation at a constant relaxation time, on r²SCAN's bands with spin–orbit coupling", "program": "The DFT code and BoltzTraP2 26.3.1", "known_error": "In our tests on 18 doped crystals with gaps under 1 eV in r²SCAN, it missed 76 measured coefficients by 24 μV/K in the median, and nine in ten by under 100. Our checks add no k-points between the lines that a note describes, so a value can occasionally be off by several times what they show, above all where many bands cross near an edge, as in a supercell."}, "notes": ["Each mass is that of one parabolic band with as many holes and the same conductivity or Seebeck coefficient. Those are of the holes alone, and count the undoped crystal's own among them.", "The values without an axis are for grains of all orientations side by side.", "While one sign of carrier conducts, the coefficient depends on how the relaxation time changes with energy, and not on its length. The second set of values has scattering in proportion to the density of states, which in doped crystals missed measurements by more, nearly always falling short, and sometimes had the wrong sign.", "Doping only moves the Fermi level in the static crystal's bands, which is crude at 10²¹ per cm³. Phonon drag and polarons are left out, and whether the crystal can be so doped or so heated isn't calculated."], "caution": "Some of these results are doubtful; see the notes after them.", "structure": {"cell": {"a": 3.388, "c": 17.041}, "sites": [["Lu", "2a", 0, 0, 0], ["Al", "2c", "1/3", "2/3", 0.25], ["Al", "4f", "1/3", "2/3", 0.6323], ["C", "2d", "1/3", "2/3", 0.75], ["C", "4f", "1/3", "2/3", 0.0906]], "relaxed_in": "r²SCAN", "starting_structure": "a calculated one from the Materials Project"}, "values": {"net_doping_per_cm3": [1e+18, 1e+19, 1e+20, 1e+21], "seebeck_coefficient_microvolt_per_K": {"300 K": [398, 215, 73, 38], "600 K": [-19, 234, 138, 68], "900 K": [-78, 16, 182, 94]}, "seebeck_coefficient_with_scattering_by_density_of_states_microvolt_per_K": {"300 K": [350, 166, 36, 6], "600 K": [97, 207, 75, 5], "900 K": [11, 70, 104, 12]}, "seebeck_coefficient_by_axis_microvolt_per_K": {"a": {"300 K": [387, 220, 81, 58], "600 K": [-261, 130, 172, 100], "900 K": [-234, -156, 214, 130]}, "c": {"300 K": [402, 213, 70, null], "600 K": [250, 279, 125, null], "900 K": [169, 207, 166, null]}}, "conductivity_over_relaxation_time_1e18_per_ohm_m_s": {"300 K": [0.079, 0.77, 6.5, 37], "600 K": [0.43, 0.78, 6.0, 37], "900 K": [1.9, 1.9, 5.4, 35]}, "conductivity_over_relaxation_time_by_axis_1e18_per_ohm_m_s": {"a": {"300 K": [0.028, 0.27, 2.5, 31], "600 K": [0.34, 0.35, 2.5, 31], "900 K": [1.7, 1.5, 2.8, 31]}, "c": {"300 K": [0.18, 1.8, 15, null], "600 K": [0.61, 1.6, 13, null], "900 K": [2.2, 2.6, 11, null]}}, "undoped_seebeck_coefficient_microvolt_per_K": {"300 K": -80, "600 K": -83, "900 K": -88}, "undoped_seebeck_coefficient_with_scattering_by_density_of_states_microvolt_per_K": {"300 K": 146, "600 K": 50, "900 K": 4}, "undoped_seebeck_coefficient_by_axis_microvolt_per_K": {"a": {"300 K": -442, "600 K": -302, "900 K": -240}, "c": {"300 K": 364, "600 K": 217, "900 K": 163}}, "undoped_conductivity_over_relaxation_time_1e18_per_ohm_m_s": {"300 K": 0.011, "600 K": 0.43, "900 K": 1.9}, "undoped_conductivity_over_relaxation_time_by_axis_1e18_per_ohm_m_s": {"a": {"300 K": 0.0091, "600 K": 0.38, "900 K": 1.8}, "c": {"300 K": 0.015, "600 K": 0.55, "900 K": 2.1}}, "undoped_carriers_of_each_sign_per_cm3": {"300 K": 6.5e+16, "600 K": 2.8e+18, "900 K": 1.4e+19}, "fermi_level_below_the_valence_band_top_eV": {"300 K": [-0.06, 0.01, 0.13, 0.41], "600 K": [-0.11, -0.05, 0.11, 0.4], "900 K": [-0.11, -0.08, 0.07, 0.38]}, "conductivity_mass_in_electron_masses": {"300 K": [0.36, 0.37, 0.43, 0.75], "600 K": [0.41, 0.42, 0.47, 0.77], "900 K": [0.49, 0.49, 0.53, 0.8]}, "seebeck_mass_in_electron_masses": {"300 K": [0.5, 0.51, 0.54, 1.3], "600 K": [0.54, 0.54, 0.59, 1.2], "900 K": [0.63, 0.63, 0.68, 1.1]}, "highest_power_factor_over_relaxation_time_1e10_W_per_m_K2_s": {"300 K": 5.4, "600 K": 17, "900 K": 31}, "doping_at_that_power_factor_per_cm3": {"300 K": 1e+21, "600 K": 1e+21, "900 K": 1e+21}, "seebeck_coefficient_at_that_power_factor_microvolt_per_K": {"300 K": 38, "600 K": 68, "900 K": 94}, "with_a_coefficient_of_at_least_100_microvolt_per_K": {"highest_power_factor_over_relaxation_time_1e10_W_per_m_K2_s": {"300 K": 4.1, "600 K": 12, "900 K": 31}, "doping_at_that_power_factor_per_cm3": {"300 K": 3e+19, "600 K": 2e+20, "900 K": 8e+20}, "seebeck_coefficient_at_that_power_factor_microvolt_per_K": {"300 K": 138, "600 K": 101, "900 K": 101}}, "gap_of_these_bands_eV": 0.28}, "ground_state": {"method": "r²SCAN", "program": "dft", "energy_above_hull_meV_per_atom": 0, "magnetic_order": "none"}, "notes_on_the_results": {"notes": ["The undoped crystal's own electrons and holes change the coefficient by 10 μV/K or more up to 10¹⁹ per cm³ at 600 K and up to 10²⁰ at 900 K, and the second set's often at heavier doping and lower temperature too. Those values, of which some even have their sign reversed, hang on the gap, and on giving electrons and holes the same relaxation time. r²SCAN usually makes a gap too narrow. HSE06 gives these bands a gap of 0.70 eV.", "The bands have a gap of 0.28 eV, against a gap of 0.28 eV without spin–orbit coupling.", "The sums count the calculated bands' states within 1.2 eV of the band edges, with BoltzTraP2's limit on the Fermi function's argument (fd._FD_XMAX) set to 60. For the second set, our script finds the mean squared velocity at each energy in bins of 0.005 meV, on up to eight randomly shifted k-meshes.", "BoltzTraP2 interpolated the bands from 212 k-points that symmetry leaves distinct, and misses further points near the edges by about 2 meV. The crystal's lattice planes lie up to 17.0 Å apart, so each k-point near a band edge was put on a line of 12 across the zone, at right angles to those planes. As a check, the sums were repeated with lines of half as many, and with a Fourier series that is smoother from one line to the next, and on a coarser mesh of the interpolated bands, each time with other random shifts. That changes the given tables of Seebeck coefficients and conductivities by 5% or less, with a coefficient's size taken as at least 86 μV/K and at most 500. Any that it changes by over 5%, or doesn't give, is null, as is an axis's coefficient wherever its conductivity is. So is any mass or power factor that rests on one, or itself changes by over 10%, or whose best doping isn't settled.", "The undoped values hang on the gap, and the coefficient above all on the assumption that electrons and holes have the same relaxation time. At 300, 600 and 900 K the two sets disagree even in its sign, so the bands alone don't settle it. At 300 K they hold only for a perfect crystal, since a real one's defects can outnumber so few carriers.", "The highest power factor is sought among the dopings of 10¹⁷ to 10²¹ per cm³ that give the coefficient the carriers' own sign, and leave the Fermi level within 0.5 eV of the gap. At 300, 600 and 900 K it is still rising at one of those limits. At 300, 600 and 900 K its coefficient is under 100 μV/K in size, so the carriers' own conduction of heat would leave a poor thermoelectric.", "The remaining notes are on the crystal's structure and ground state.", "In r²SCAN, a gap as narrow as this crystal's is often half the real one, or less."]}, "run_times": {"this_property": ["r²SCAN+SOC single point with band energies, 3 runs (14 atoms, 162 k-points): from 11 s (bands at 39 k-points) to 17 s (bands at 78 k-points) on 16 vCPUs (AMD EPYC), summing to 41 s.", "r²SCAN+SOC single point with band energies (14 atoms, 162 k-points, bands at 109 k-points): 2.0 min on 4 vCPUs (Intel Xeon).", "BoltzTraP2, band interpolation and Boltzmann transport, 4 runs (14 atoms, 8 bands): from 13 s to 25 s (both of those: 212 irreducible k-points) on 4 vCPUs (AMD EPYC), summing to 66 s.", "Together these used 23 vCPU-minutes."]}}